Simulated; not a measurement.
{"formula": "C12H8F2N2", "space_group": "P2_1/c", "property": "band gap", "method": {"name": "HSE06, without phonons or spin–orbit coupling, but for the values that name the coupling", "program": "dft", "known_error": ""}, "notes": ["Coordinates of k are in the reciprocal axes of the conventional cell."], "values": {"band_gap_eV": 2.51, "gap_type": "indirect", "valence_top_at": "Γ", "conduction_bottom_at": "zone-boundary point k = (0, 0.5, 0.5)", "least_direct_gap_eV": 3.0, "least_direct_gap_at": "Γ", "band_gap_with_spin_orbit_eV": 2.51}, "structure": {"cell": {"a": 9.754, "b": 3.652, "c": 12.963, "beta": 95.8}, "sites": [["C", "4e", 0.1159, 0.1176, 0.337], ["C", "4e", 0.1506, 0.5233, 0.9369], ["C", "4e", 0.2115, 0.1244, 0.2653], ["C", "4e", 0.2852, 0.6498, 0.9615], ["C", "4e", 0.3446, 0.5072, 0.7924], ["C", "4e", 0.3825, 0.6435, 0.8912], ["H", "4e", 0.0123, 0.2202, 0.3183], ["H", "4e", 0.1834, 0.2342, 0.1882], ["H", "4e", 0.4193, 0.5053, 0.736], ["H", "4e", 0.4849, 0.749, 0.914], ["N", "4e", 0.0614, 0.5441, 0.0147], ["F", "4e", 0.3212, 0.7124, 0.5567]], "relaxed_in": "r²SCAN+rVV10", "starting_structure": "a measured one from the Crystallography Open Database"}, "ground_state": {"method": "r²SCAN+rVV10", "program": "dft", "energy_above_hull_meV_per_atom": 386, "band_gap_eV": 1.84, "magnetic_order": "none"}, "notes_on_the_results": {"notes": ["Spin–orbit coupling doesn't change the gap in r²SCAN on this structure, and so is taken not to change HSE06's."]}, "run_times": {"this_property": ["HSE06 single point with band energies (48 atoms, 24 k-points, bands at 6 k-points): 33 s on 16 vCPUs (AMD EPYC).", "r²SCAN single point (48 atoms, 20 k-points): 12 s on 4 vCPUs (Intel Xeon).", "r²SCAN single point (48 atoms, 84 k-points): 8 s on 16 vCPUs (AMD EPYC).", "r²SCAN single point with band energies, 3 runs (48 atoms, 20 k-points): from 6 s (bands at 11 k-points) to 15 s (bands at 54 k-points) on 16 vCPUs, summing to 29 s.", "r²SCAN+SOC single point with band energies (48 atoms, 20 k-points, with a search for the band edges over many further k-points): 18 s on 16 vCPUs (Intel Xeon).", "Together these used 24 vCPU-minutes.", "Of these, the runs added for a study of the band edges with spin–orbit coupling (methods run: r²SCAN, r²SCAN+SOC) used 15 vCPU-minutes.", "A calculation may also rest on runs that weren't added for it."]}}